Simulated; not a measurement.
{"formula": "Ba(ClO3)2·H2O", "space_group": "C2/c", "property": "point defect", "of": {"defect": "interstitial H"}, "method": {"name": "r²SCAN supercell at one k-point, searched from several starting structures in PBEsol, corrected for its size, and set against HSE06's band edges", "program": "VASP 6.6.1, with our DFT code for the band edges and the permittivity, and pydefect 0.10.1 for the correction"}, "notes": ["Charges from +1 to −3 were calculated, in a supercell of 96 atoms whose images lie 11.9 Å apart. There, at one mean-value k-point, away from Γ, VASP relaxed 15 defect structures with PBEsol, and then, with r²SCAN, the best at each charge that the defect held. A relaxation stops, often at its first step in the second functional, once it is predicted to gain under 4 meV more in the first or 8 meV in the second, and that gain is counted. One that runs out of steps may have up to 50 meV left. The size correction (after Kumagai and Oba) uses a static permittivity of 6.2 to 7.9 by axis.", "Only its likeliest places were calculated, so a lower one may have been missed. Only the nearest neighbours are listed, so longer bonds may be left out.", "The remaining notes are on the crystal's structure and ground state.", "The gap in r²SCAN is typically 20 to 30% too narrow, by our tests."], "caution": "Some of these results are doubtful; see the notes after them.", "values": {"stable_charges": null, "transition_levels": null, "formation_energy_with_fermi_level_at_valence_band_top_eV": null, "formation_energy_with_fermi_level_in_mid_gap_eV": null}, "structure": {"cell": {"a": 12.572, "b": 7.858, "c": 8.922, "beta": 131.6}, "sites": [["Ba", "4e", 0, 0.1441, 0.25], ["H", "8f", 0.0419, 0.2715, 0.8651], ["Cl", "8f", 0.1953, 0.4755, 0.6928], ["O", "4e", 0, 0.8008, 0.25], ["O", "8f", 0.1153, 0.3605, 0.1191], ["O", "8f", 0.1523, 0.0174, 0.6364], ["O", "8f", 0.191, 0.4106, 0.5306]], "relaxed_in": "r²SCAN", "starting_structure": "a measured one from the Crystallography Open Database"}, "ground_state": {"method": "r²SCAN", "program": "our DFT code", "energy_above_hull_meV_per_atom": 97, "magnetic_order": "none"}, "notes_on_the_results": {"notes": ["The band edges are HSE06's, by our DFT code, 7.1 eV apart. Aligned by the mean electrostatic potential, HSE06's valence-band top lies 0.79 eV below r²SCAN's, and its conduction-band bottom 0.47 eV above r²SCAN's, whose gap is 5.84 eV with the supercell's settings. Unless it is said below, a deep level stays put while those edges move, so its depth changes by that edge's shift.", "The defect's levels aren't settled, since at a charge of 0 and −2 a run didn't finish or didn't settle.", "The study goes on without counting those runs of the defect, so none of the numbers below is settled. The perfect crystal itself may gain by the distortion that one of the defect's states sets off. As the Fermi level rises through the gap, the defect's charge goes from +1 to 0, then −1, then −3. (+1/0) isn't settled: it comes out 2.23 eV above the valence-band top and 4.87 eV below the conduction-band bottom, but would move towards the trapped hole's level by as much as that one is too deep. The crossing (+1/−1) doesn't depend on that, and lies 3.13 eV above the valence-band top. (0/−1) lies 4.02 eV above the valence-band top and 3.08 eV below the conduction-band bottom: its hole traps itself on and around one Cl (one with 2 O neighbours). That comes from the closed shell's own orbital, counted from the band edge, which avoids the self-interaction that spreads such a carrier. This level moves with that edge, so HSE06's shift is no part of its depth. (−1/−3) lies 5.71 eV above the valence-band top and 1.39 eV below the conduction-band bottom. It takes more than one electron at once (negative U), and there the charge −2 lies 2.11 eV higher.", "At a charge of +1, it has 1 O at 1.03 Å. At a charge of −1, it has 1 O at 0.97 Å, and one O atom has moved 0.8 Å towards it. At a charge of −3, it has 1 O at 1.08 Å, and one H atom has moved 1.5 Å towards it. At a charge of 0 the defect has the trapped hole. 42% of its orbital is on one Cl, with 52% in all on three O nearby. The Cl's 2 bonds to O, of 1.57 Å, shorten by 0.07 Å.", "Formation energy, not settled: 1.05 eV with the Fermi level in mid-gap (−1.18 eV at the valence-band top and −4.82 eV at the conduction-band bottom), with a chemical potential, counted from the element at 0 K, of −1.59 eV for H, in equilibrium with solid BaCl₂ from the Materials Project, solid BaCl₂·2H₂O from the Materials Project and solid Ba(OH)Cl·2H₂O from the Materials Project. By these energies the crystal can't form from Cl₂, H₂ and O₂ at 1000 K and 1 bar (−1.20 eV for Cl, −0.71 eV for H and −1.10 eV for O), so, of the growths that its competing phases allow, the one that needs the least of those gases is taken, whether or not it is the best. Where the energy is below zero, the defect would form until it had moved the Fermi level. These energies put the crystal 82 meV per atom above its competing phases of other formulas, so it is taken as level with them, which narrows the chemical potentials' range or fixes them. From H₂ gas at 1000 K and 1 bar, whatever else that would form, H⁺ costs −2.06 eV with the Fermi level at the valence-band top.", "At a charge of 0 the defect can capture an electron from the conduction-band bottom, which frees 3.08 eV. Its luminescence isn't settled, since its levels aren't, so these numbers are only for information. The atoms then move, by 4.9 amu^½ Å in mass-weighted distance, and give 1.44 eV to phonons, so the emission peaks at 1.64 eV. Of that relaxation, 0.44 eV is the correction for the cell's size, mostly for the ions' polarisation beyond it. The motion and its forces are only those within the cell. By the forces that set off that motion, the phonons' mean energy is 78 meV, and so the Huang–Rhys factor is 18. That makes the band 0.79 eV wide at half its height in the cold, and 0.83 eV at 300 K. The two states' parabolas cross 0.47 eV up, which is the classical barrier to capture without light. Any error in HSE06's gap passes into these energies.", "At a charge of 0 and −2 at least one starting structure didn't settle, or rearranged the whole cell, and is left out. In r²SCAN the lowest state at a charge of −1 came from the proton's own structure, and lies 3.14 eV below the best from the other starting structures. From +1 to that state the H stays bonded to O, and one Cl–O bond lengthens from 1.54 to 2.70 Å."], "on_the_method": {"known_error": "This sort of defect wasn't checked systematically, but donors' levels deeper than 0.1 eV were 0.4 eV from measured ones on average, and anion vacancies' 0.6 eV; formation energies were 0.5 eV off for Schottky and Frenkel pairs, nearly all in halides, and a like calculation of neutral oxygen vacancies was 0.8 eV off."}}, "run_times": {"this_property": ["Our DFT code, r²SCAN single point (24 atoms, 3×3×3 k-mesh): 10 s on 4 vCPUs (Intel Xeon).", "Our DFT code, HSE06 single point with band energies (24 atoms, 16 k-points, bands at 4 k-points): 65 s on 16 vCPUs (AMD EPYC).", "Our DFT code, r²SCAN single point with band energies (24 atoms, 60 k-points, bands at 4 k-points): 9 s on 16 vCPUs (Intel Xeon).", "Our DFT code, r²SCAN DFPT Γ-point phonons, permittivity and Born charges with their ground state (24 atoms, 3×3×3 k-mesh, further k-points of its own for the field's response): 28 s on 16 vCPUs (AMD EPYC).", "pydefect, finite-size charge corrections, 23 runs: 2 to 3 s each on 4 vCPUs, summing to 52 s.", "Its runs, timed or not, include those on the perfect crystal, and any on an element, but not those behind its hull of competing phases."]}}